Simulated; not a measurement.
{"formula": "KYb(CO3)2", "space_group": "C2/c", "property": "electric field gradients and quadrupole couplings", "method": {"name": "r²SCAN", "program": "dft", "known_error": "In our tests on 74 crystals, none a known magnet or with a U, 83 quadrupole couplings lay typically 10% from the measured ones, but small ones can be far off, and in four salts with nearly degenerate d orbitals Fe's Mössbauer splittings were mostly 1.6 to 3 times too large."}, "notes": ["The gradients are for atoms at rest. Vzz is the tensor's principal value of largest size. A coupling is the size of eQVzz/h, for the isotope's tabulated quadrupole moment Q (Stone, IAEA, INDC(NDS)-0833, 2021). A site's number counts its element's sites in the structure's order.", "Spin–orbit coupling is left out, which can move the gradients at and beside Yb. In our tests it moved some heavy elements' by next to nothing, and Bi's in Bi₂Se₃ by over half.", "The gradients are those of the magnetic state, whose order, uneven filling of the orbitals or slight distortion can give a site a gradient or an asymmetry that the structure's symmetry forbids. Where it makes a site's atoms differ, the largest is given. An NQR line leaves out the hyperfine field of that order, which would split it.", "The remaining notes are on the crystal's structure and ground state.", "r²SCAN binds trivalent Yb too weakly, by about 0.6 eV for each Yb atom beyond its usual error, and divalent YbCl₂ by 0.4, in our tests against measurement. It also puts Yb's filled 4f levels too high, which narrows the gap of a compound of divalent Yb or closes it.", "Beside the open 4f shell of trivalent Ce, Eu or Yb, the gap in r²SCAN usually opens at the 4f levels, and was 4 to 8 times too narrow in our tests on five oxides.", "r²SCAN can choose the wrong magnetic order, or give one to a crystal that really has none."], "caution": "Some of these results are doubtful; see the notes after them.", "values": {"sites": {"K": {"Vzz_1e21_V_per_m2": 0.85, "asymmetry": 0.5, "Vzz_axis": "along b", "isotope": "39K", "quadrupole_coupling_size_MHz": 1.24, "highest_NQR_line_MHz": 0.648}, "Yb": {"Vzz_1e21_V_per_m2": null}, "C": {"Vzz_1e21_V_per_m2": 2.85, "asymmetry": 0.28}, "O1": {"Vzz_1e21_V_per_m2": 12.2, "asymmetry": 0.55, "isotope": "17O", "quadrupole_coupling_size_MHz": 7.57, "highest_NQR_line_MHz": 2.16}, "O2": {"Vzz_1e21_V_per_m2": -12.6, "asymmetry": 0.93, "isotope": "17O", "quadrupole_coupling_size_MHz": 7.79, "highest_NQR_line_MHz": 2.08}, "O3": {"Vzz_1e21_V_per_m2": 11.0, "asymmetry": 0.9, "isotope": "17O", "quadrupole_coupling_size_MHz": 6.79, "highest_NQR_line_MHz": 1.83}}}, "structure": {"cell": {"a": 8.372, "b": 9.444, "c": 6.835, "beta": 110.31}, "sites": [["K", "4e", 0, 0.1235, 0.25], ["Yb", "4e", 0, 0.5926, 0.25], ["C", "8f", 0.232, 0.3763, 0.2538], ["O", "8f", 0.0836, 0.3836, 0.104], ["O", "8f", 0.1727, 0.2302, 0.727], ["O", "8f", 0.2309, 0.0196, 0.6184]], "relaxed_in": "r²SCAN", "starting_structure": "a calculated one from the Materials Project"}, "ground_state": {"method": "r²SCAN", "program": "dft", "energy_above_hull_meV_per_atom": 0, "magnetic_order": "ferromagnetic", "kind_of_order_is_decided_in_this_method": false}, "notes_on_the_results": {"notes": ["In 10²¹ V/m², Vzz comes out as +8.82 (asymmetry 0.33) at Yb. That isn't given as a value, since the f shell may be partly filled, and this calculation can't be relied on for which of its orbitals are filled.", "Where the asymmetry is near 1, Vzz's sign and axis say little.", "The remaining notes are on the crystal's structure and ground state.", "The magnetic order is undecided, since the lowest states are too close to rank with confidence."]}, "run_times": {"this_property": ["r²SCAN single point with electric field gradients (20 atoms, 200 k-points, spin-polarised): 51 s on 16 vCPUs (AMD EPYC)."]}}